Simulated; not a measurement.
{"formula": "SrSn", "space_group": "Cmcm", "property": "optical response and colour of a metal", "method": {"name": "r²SCAN", "program": "dft", "known_error": "In our tests on 21 metals, its reflectance near 633 nm missed the measured one by 4 percentage points in the median, but by 19 to 28 in copper, TiN and AuAl₂, and in an earlier test by 38 in VN."}, "notes": ["The spectrum is that of independent particles, without local fields or spin–orbit coupling. The free electrons' damping isn't calculated, but taken as 0.1 eV. The transitions between bands are smeared by 0.1 eV, and their lifetimes, which would smooth peaks and dips, are left out.", "A reflectance is a flat surface's at normal incidence, and the colour is that of its mirror reflection in daylight. They and ε are means over polarisations. The film is free-standing and has that mean ε, and the sunlight is AM1.5G. The sphere is far smaller than the wavelength, and a value for a range is a mean over photon energy. The dip is the lowest clear local minimum from 390 to 750 nm, and its place is only rough.", "The lowest plasmon is taken as the first energy at which ε₁ rises through zero with an ε₂ under 2, or under 5 if that zero is sharp. The strongest peak of energy loss can lie far higher. Over 8 eV ε₁ often grazes zero, so the plasmon can be many eV wide, and another zero could have counted. Its energy hasn't been tested against measurement.", "The remaining notes are on the crystal's structure and ground state.", "A crystal with this formula and space group has been made, but this one began from another, predicted structure, and needn't have the same arrangement of atoms."], "structure": {"cell": {"a": 5.091, "b": 14.954, "c": 7.335}, "sites": [["Sr", "4c", 0, 0.0417, 0.25], ["Sr", "4c", 0, 0.7765, 0.25], ["Sn", "8f", 0, 0.4018, 0.0497]], "relaxed_in": "r²SCAN", "starting_structure": "a calculated one from the Alexandria database"}, "values": {"unscreened_plasma_energy_of_free_electrons_eV": 2.07, "least_unscreened_plasma_energy_over_polarisations_eV": 1.6, "polarisation_of_plasmon_and_onset": "along a", "lowest_plasmon_eV": 11.15, "interband_onset_eV": null, "reflectance_percent": {"450 nm": 41, "550 nm": 48, "633 nm": 45, "650 nm": 44}, "permittivity_at_633_nm": {"ε1": 12, "ε2": 19}, "dip_in_reflectance": {"wavelength_nm": 440, "reflectance_percent": 40}, "interband_ε2": {"0.5 eV": 7.1, "0.75 eV": 7.9, "1 eV": 5.8, "1.25 eV": 3.9, "1.5 eV": 9.3, "2 eV": 20, "3 eV": 14, "5 eV": 5.5}, "colour_CIELAB": {"L*": 74, "a*": -4, "b*": 5, "C*": 6}, "sunlight_absorbed_by_an_opaque_piece_percent": 58, "daylight_through_a_10_nm_film_percent": 26, "width_of_hyperbolic_range_eV": 0.06, "absorption_of_a_small_sphere_in_water_um2_per_um3": {"400 to 700 nm": 13, "700 to 1350 nm": 4.1}, "mean_interband_ε2_from_800_to_2500_nm": 6.4}, "ground_state": {"method": "r²SCAN", "program": "dft", "energy_above_hull_meV_per_atom": 14, "magnetic_order": "none"}, "notes_on_the_results": {"notes": ["The free electrons' plasma energy is 2.07 eV (2.5 along a, 1.6 along b and 1.9 along c). The plasmon is given for light polarised along a, where the crystal conducts best. That polarisation's ε₁ first rises through zero at 1.01 eV, but with an ε₂ of 3.5 that is too damped to count as a plasmon. With such a loss a zero counts only if its width is under a fifth of its energy, and this one's width is 0.31 eV. The lowest zero that is sharp, or has little loss, is the plasmon at 11.15 eV.", "Up to 8 eV, the mean ε₂ of the transitions between bands has local peaks of 21 at 2.0 eV and 14 at 3.1 eV. For light polarised along a, the ε₂ of the transitions between bands is already over 1 at 0.3 eV, the lowest energy that is looked at, so no onset is given. A clear window, in which it stays under 1 just above the plasmon, is looked for only where the plasmon lies under 5 eV.", "At 633 nm, by axis, ε is 8.0 + 8.0i along a, 12 + 15i along b and 16 + 33i along c. Depending on the polarisation, it reflects 33% along a, 44% along b and 57% along c, a contrast of 24 points.", "Between 0.5 and 5 eV, a small sphere of it in water absorbs with its most prominent peak at 0.95 eV, where its cross-section for each volume is 8.0 μm² per μm³ and ε is −1.4 + 4.3i for the polarisation that absorbs most. By 5 eV that cross-section has risen further, to 94. The sphere's plasmon needs ε₁ near −3.5 and a small ε₂.", "From 0.57 eV to 0.63 eV the crystal is hyperbolic: ε₁ is negative for one polarisation and positive for another, and in both larger in size than ε₂. The loss matters least at 0.61 eV, where ε is −11 + 9.3i along a, 13 + 11i along b and 2.9 + 5.0i along c. Its lower end is set by the positive ε₁, and just beyond it ε is 10 + 11i along b. Its upper end is set by the negative ε₁, and just beyond it ε is −8.8 + 9.2i along a.", "The remaining notes are on the crystal's structure and ground state.", "The crystal lies 14 meV per atom above another structure of this formula, a measured one (COD 1541229) in space group Cmcm too but with its atoms arranged differently."]}, "run_times": {"this_property": ["r²SCAN single point with independent-particle optics (8 atoms, 216 k-points, 108-point k-mesh for the optics, 144 bands, k·p interpolation between the k-points): 1.7 min on 4 vCPUs (Intel Xeon)."]}}